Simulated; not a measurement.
{"formula": "Hf6Co23", "space_group": "Fm-3m", "property": "magnetic moments under pressure", "method": {"name": "r²SCAN, from cells of slightly less and more volume with the shape and atoms relaxed, at 0 K", "program": "dft", "known_error": "In our tests of r²SCAN on three strongly magnetic metals, the net moment's fall with pressure was within 12% of the measured one in two of them, but three times too small in YFe₂, and in 29 crystals whose d ln m/d ln V was 1 or more, another meta-GGA found no magnetic order in half, and typically differed by a factor of two in the rest."}, "notes": ["The values leave out spin–orbit coupling.", "The remaining notes are on the crystal's structure and ground state.", "r²SCAN can give a metal moments that are too large, or that the real one lacks, and can choose the wrong order."], "structure": {"cell": {"a": 11.414}, "sites": [["Hf", "24e", 0.2902, 0, 0], ["Co", "4a", 0, 0, 0], ["Co", "24d", 0, 0.25, 0.25], ["Co", "32f", 0.1218, 0.1218, 0.1218], ["Co", "32f", 0.3265, 0.3265, 0.3265]], "relaxed_in": "r²SCAN", "starting_structure": "a calculated one from the Materials Project"}, "values": {"log_moment_slope_with_log_volume": 1.02, "hydrostatic_bulk_modulus_GPa": 182}, "ground_state": {"method": "r²SCAN", "program": "dft", "energy_above_hull_meV_per_atom": 0, "magnetic_order": "ferromagnetic"}, "notes_on_the_results": {"notes": ["With 2% less and more volume (steps of 0.02 in ln V), and the shape and atoms relaxed, in the same magnetic order, the pressure changes by +3.80 and −3.47 GPa, which is a bulk modulus of 182 GPa.", "The integral of the spin density's size, which is 1.57 μB per atom, changes by −2.06% when squeezed and by +2.03% when stretched, so d ln m/d ln V is 1.02. The net moment changes by −0.562 and +0.553 μB per formula unit."]}, "run_times": {"this_property": ["r²SCAN relaxation in a fixed cell, 3 runs (29 atoms, 6×6×6 k-mesh, spin-polarised, 3 steps): 59 to 68 s each on 16 vCPUs (AMD EPYC), summing to 3.2 min."]}}